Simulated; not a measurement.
{"formula": "Cu2CdGeSe4", "space_group": "Pmn2_1", "property": "band gap", "method": {"name": "HSE06, without phonons or spin–orbit coupling, but for the values that name the coupling", "program": "dft", "known_error": "In our tests on 80 compounds of Cu or Ag, HSE06 missed the measured gap by 0.35 eV on average, and was usually too narrow."}, "notes": ["The change that spin–orbit coupling makes to the gap is from HSE06 made self-consistent with it."], "values": {"band_gap_eV": 0.94, "gap_type": "direct", "valence_top_at": "Γ", "conduction_bottom_at": "Γ", "least_direct_gap_eV": 0.94, "band_gap_with_spin_orbit_eV": 0.87, "least_direct_gap_with_spin_orbit_eV": 0.87}, "measured": ["Measured: band gap 1.2 eV (orthorhombic).", "Measured: band gap 1.2 eV (wurtz-stannite, 300 K, direct)."], "structure": {"cell": {"a": 8.102, "b": 6.891, "c": 6.62}, "sites": [["Cu", "4b", 0.2486, 0.1723, 0], ["Cd", "2a", 0, 0.3446, 0.4961], ["Ge", "2a", 0, 0.6745, 0.995], ["Se", "2a", 0, 0.3389, 0.8984], ["Se", "2a", 0, 0.7048, 0.3575], ["Se", "4b", 0.2336, 0.8463, 0.8627]], "relaxed_in": "r²SCAN", "starting_structure": "a calculated one from the Open Quantum Materials Database"}, "ground_state": {"method": "r²SCAN", "program": "dft", "energy_above_hull_meV_per_atom": 6, "band_gap_eV": 0.21, "magnetic_order": "none"}, "run_times": {"this_property": ["HSE06 single point with band energies, 4 runs (16 atoms): from 51 s (3×3×3 k-mesh, bands at 3 k-points) to 2.2 min (54 k-points, bands at 4 k-points) on 16 vCPUs (AMD EPYC), summing to 5.8 min.", "HSE06 single point, 2 runs (16 atoms): 68 s (3×3×3 k-mesh) and 3.6 min (54 k-points) on 16 vCPUs (AMD EPYC).", "r²SCAN+SOC single point with band energies (16 atoms, 36 k-points, with a search for the band edges over many further k-points): 38 s on 16 vCPUs (AMD EPYC).", "HSE06+SOC single point (16 atoms, 3×3×3 k-mesh): 2.6 min on 32 vCPUs (AMD EPYC).", "HSE06+SOC single point with band energies (16 atoms, 3×3×3 k-mesh, bands at 7 k-points): 35 min on 8 vCPUs (AMD EPYC).", "Together these used 9.0 vCPU-hours."]}}